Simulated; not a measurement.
{"formula": "AgZn2InS4", "space_group": "I-42m", "property": "point defect", "of": {"defect": "Sr on Ag's site"}, "method": {"name": "HSE06 supercell at one k-point, with the atoms held where r²SCAN left them after a search in PBEsol, and corrected for its size", "program": "VASP 6.6.1, with our DFT code for the band gap and the permittivities, and pydefect 0.10.1 for the correction"}, "notes": ["Charges from +1 to −1 were calculated, in a supercell of 48 atoms whose images lie 10.5 Å apart. There, at one mean-value k-point, away from Γ, VASP relaxed eight defect structures with PBEsol, and then, with r²SCAN, the best at each charge that the defect held. A relaxation stops, often at its first step in the second functional, once it is predicted to gain under 4 meV more in the first or 8 meV in the second, and that gain is counted. One that runs out of steps may have up to 50 meV left. The size correction (after Kumagai and Oba) uses a static permittivity of 9.1 to 9.3 by axis.", "Only the nearest neighbours are listed, so longer bonds may be left out.", "A shallow level's depth isn't the hybrid's own, since the model takes its mass and permittivity from the study in r²SCAN.", "The remaining notes are on the crystal's structure and ground state.", "r²SCAN puts Cu's and Ag's filled d levels too high, so such a compound's gap is typically 0.6 to 1.1 eV too narrow, and can close."], "caution": "Some of these results are doubtful; see the notes after them.", "values": {"host_band_gap_eV": 2.18, "stable_charges": [1, 0], "transition_levels": [{"charges": "+1/0", "above_valence_band_eV": 2.15, "below_conduction_band_eV": 0.03, "kind": "shallow donor"}]}, "structure": {"cell": {"a": 5.588, "c": 11.236}, "sites": [["Ag", "2a", 0, 0, 0], ["Zn", "4d", 0, 0.5, 0.25], ["In", "2b", 0, 0, 0.5], ["S", "8i", 0.2455, 0.2455, 0.3637]], "relaxed_in": "r²SCAN", "starting_structure": "a calculated one, made by putting other elements into a structure from the Materials Project or the Crystallography Open Database and relaxing it with the learned potential PET-OMat"}, "ground_state": {"method": "r²SCAN", "program": "our DFT code", "energy_above_hull_meV_per_atom": 18, "magnetic_order": "none"}, "notes_on_the_results": {"notes": ["VASP then ran HSE06 on two of the defect's structures and on the perfect cell, with the atoms held. Those are the states that were stable in r²SCAN or might become so, and the hybrid hasn't tested any other charge. The valence-band top is the perfect cell's highest level, moved by r²SCAN's step from its k-point to the true top, and the gap of 2.2 eV is HSE06's by our DFT code.", "As the Fermi level rises through the gap, the defect's charge goes from +1 to 0. (+1/0) is shallow: no deeper state of its electron was found, and a hydrogen-like model with a calculated band mass of 0.18 free-electron masses binds it by roughly 0.03 eV. No negative state was found to be stable in the gap.", "Counting from the valence-band top, the study from r²SCAN's energies, in the same gap, has (+1/0) shallow, about 0.03 eV from the conduction-band bottom by a hydrogen-like model.", "At a charge of +1, it has 4 S at 2.75 Å, where Ag had 4 S at 2.53 Å.", "In HSE06 some of the charge is in a band at a charge of 0, so that state is left out.", "These further numbers aren't settled. A state at a charge of 0 isn't counted, since some of the charge is in a band. If it is counted, then by HSE06's own states, at +1 and 0, (+1/0) lies 0.86 eV inside the conduction band. The energy of so spread an electron depends on the cell. At its one k-point, the perfect crystal's lowest empty level lies 1.14 eV above the conduction-band bottom, and the electron gains up to 0.12 eV by exchange with itself."], "on_the_method": {"known_error": "Twenty donors' levels were 0.13 eV from measured ones on average, but the eight deeper than 0.1 eV were 0.3 off and the worst 1.2."}}, "run_times": {"this_property": ["Our DFT code, r²SCAN single point (8 atoms, 75 k-points): 9 s on 4 vCPUs (AMD EPYC).", "Our DFT code, HSE06 single point (8 atoms, 75 k-points): 25 s on 16 vCPUs (AMD EPYC).", "Our DFT code, r²SCAN single point with band energies (8 atoms, 147 k-points, bands at 4 k-points): 10 s on 4 vCPUs (AMD EPYC).", "Our DFT code, r²SCAN DFPT Γ-point phonons, permittivity and Born charges with their ground state (8 atoms, 5×5×5 k-mesh, 7×7×7 k-mesh for the density and further k-points of its own for the field's response): 28 s on 16 vCPUs (AMD EPYC).", "pydefect, finite-size charge corrections, 14 runs: 2 to 3 s each on 4 vCPUs, summing to 31 s.", "Its runs, timed or not, include those on the perfect crystal, and the semilocal search for the defect's structures."]}}